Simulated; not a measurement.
{"series": "Added H atoms in amorphous In–Sn–Zn oxide (In:Sn:Zn = 1:1:1)", "what_changes": "the site", "about": "These values are gathered from the members' own records, and the series may have further members that aren't given here. A pair of members is compared in the methods that have both. The methods disagree on it if two put it in opposite orders, each by more than any stated margin, and it's otherwise too close to tell if one is within that margin. Signs are counted likewise. A percentage is null where the mean size is within the margin. Agreement between methods doesn't show that they're right.", "quantities": [{"quantity": "the level (+1/−1) from the conduction edge, in eV", "methods_and_checks": ["Plane-wave PAW DFT, in periodic amorphous cells of 52 to 72 metal atoms that a learned potential quenched and r²SCAN relaxed. r²SCAN found the structures, and the hybrids are single points there. DD-PBE0 has 1/ε∞ of exact exchange, and HISS is a double range-separated hybrid. \"HSE06, relaxed\" is no single point, but has each structure converged again in HSE06. At each charge DFT relaxed starting structures about the site, and for a full shell that stayed there a learned potential proposed more. The lowest form at the site was taken, which needn't be the lowest in the cell. Where hops were searched, it then settled, step by step, into any lower minimum that it reaches with its electrons kept, either over less than 0.2 eV or, if that minimum is no hop away, by a way no higher than its lowest hop. Values are for the settled form unless they say otherwise. H was searched throughout one sphere, of radius 3.5 Å about an O, so its forms lie at different places. At +1 it's a hydroxyl. At −1 it was searched as H⁻ on metal, and separately as a hydroxyl beside two electrons that metals trap within 4.2 Å of the H, and a level takes the lower of those in each method unless it says otherwise. That second search mostly began by drawing two metals together as the O between them made way, or by making room for a lone pair on any Sn, Sb or Ge. It had no learned potential, hops or settling, so how fast its form arises is unknown, and charge 0 wasn't started from it. A formation energy has the Fermi level at the conduction edge, counts O from ½O₂ and H from ½H₂ at rest, and has Kumagai and Oba's correction for a charge's images. A level (q/q′) is the Fermi level at which those charges tie. Levels are counted from the same method's conduction edge in the perfect cell, with its atoms at rest, so a negative one is in the gap and a positive one in the band. A site that has no such form, as one that traps nothing, has no value. A random sample of defects was repeated, across some tens of amorphous oxides of In or Sn with various other cations. From each method's conduction edge, 136 levels lay on average 0.53 eV higher in r²SCAN than in the RPA with G₀W₀'s edge, and 0.38 higher in HSE06 (20 and 14% of G₀W₀'s gap). DD-PBE0's and HISS's differed from the RPA's by 2 and 4% of it (root mean squares), though their gaps are 19 and 23% wider. None of those was a one-electron level, or that of a hydroxyl's own search. Shallow forms may ionise in a larger cell. Nothing that this method gives for defects in this film has been checked against measurements. Against six measured amorphous oxides with Sn or Mg, HSE06's gaps were on average 31% too narrow, and HISS's and DD-PBE0's 12 and 15% off (root mean squares). What follows is of the same method in oxides of In, Ga and Zn alone. We found no measured thermodynamic level or formation energy of this defect in an amorphous film, so those and their trends with composition are unchecked. r²SCAN and HSE06 make H a shallow donor in crystalline ZnO, In₂O₃ and β-Ga₂O₃, as H or muonium is observed to be, while DD-PBE0 and HISS put its (+1/−1) level 0.3 eV under β-Ga₂O₃'s conduction edge. In dense amorphous InGaZnO₄ each method makes the lowest H⁺ stabler than the lowest H⁻ up to the conduction edge, in all eight cells, and in HSE06 no neutral atom was stable at any of 58 sites, as measured carriers and muons imply. A hydroxyl beside two trapped electrons, which was searched after that check, is stabler than the cell's lowest H⁺ at the edge in one of them in DD-PBE0 and HISS, and in none in r²SCAN or HSE06. With no bar set, H⁻'s filled level there (at the 50 or so sites where it stood out from the valence band) was on average 27% shallower in HSE06 than a measured state that grows with H but may be OH's, and 3 to 6% deeper in HISS and DD-PBE0. Five of hydrogen's harmonic wavenumbers in crystalline ZnO and In₂O₃ were 5.3% from measured ones in r²SCAN (root mean square, with the stretches' anharmonicity taken out), which just misses our bar of 5%. HSE06's gap of amorphous InGaZnO₄ is 21% under measured ones, and DD-PBE0's and HISS's are 8 to 9% over."], "members": [{"member": "cell 1, site 113", "r²SCAN": 1.31, "HSE06": 1.06, "DD-PBE0": 0.72, "HISS": 0.5, "HSE06, relaxed": 1.02}, {"member": "cell 1, site 133", "r²SCAN": 1.11, "HSE06": 0.95, "DD-PBE0": 0.63, "HISS": 0.63, "HSE06, relaxed": 0.91}, {"member": "cell 1, site 87", "r²SCAN": 1.16, "HSE06": 0.95, "DD-PBE0": 0.62, "HISS": 0.6, "HSE06, relaxed": 0.91}, {"member": "cell 2, site 104", "note": "Its trapped form is shallow in r²SCAN.", "r²SCAN": 0.69, "HSE06": 0.52, "DD-PBE0": 0.19, "HISS": 0.19, "HSE06, relaxed": 0.46}, {"member": "cell 2, site 106", "r²SCAN": 1.28, "HSE06": 1.07, "DD-PBE0": 0.74, "HISS": 0.63, "HSE06, relaxed": 1.04}, {"member": "cell 2, site 137", "note": "Its trapped form is shallow in r²SCAN.", "r²SCAN": 0.89, "HSE06": 0.71, "DD-PBE0": 0.38, "HISS": 0.38, "HSE06, relaxed": 0.65}, {"member": "cell 3, site 120", "r²SCAN": 1.09, "HSE06": 1.03, "DD-PBE0": 0.7, "HISS": 0.66, "HSE06, relaxed": 0.99}, {"member": "cell 3, site 128", "r²SCAN": 0.95, "HSE06": 0.8, "DD-PBE0": 0.47, "HISS": 0.37, "HSE06, relaxed": 0.76}, {"member": "cell 3, site 132", "r²SCAN": 0.75, "HSE06": 0.54, "DD-PBE0": 0.22, "HISS": 0.16, "HSE06, relaxed": 0.5}, {"member": "cell 4, site 146", "note": "Its trapped form is shallow in r²SCAN.", "r²SCAN": 1.08, "HSE06": 0.86, "DD-PBE0": 0.53, "HISS": 0.46, "HSE06, relaxed": 0.81}, {"member": "cell 4, site 62", "note": "Its trapped form is shallow in r²SCAN.", "r²SCAN": 1.26, "HSE06": 1.14, "DD-PBE0": 0.82, "HISS": 0.87}, {"member": "cell 4, site 68", "note": "Its trapped form is shallow in r²SCAN.", "r²SCAN": 1.23, "HSE06": 1.07, "DD-PBE0": 0.75, "HISS": 0.69, "HSE06, relaxed": 1.0}, {"member": "cell 5, site 117", "note": "Its trapped form is shallow in r²SCAN.", "r²SCAN": 1.25, "HSE06": 1.17, "DD-PBE0": 0.85, "HISS": 0.97}, {"member": "cell 5, site 131", "r²SCAN": 1.0, "HSE06": 0.86, "DD-PBE0": 0.53, "HISS": 0.49, "HSE06, relaxed": 0.81}, {"member": "cell 5, site 149", "note": "Its trapped form is shallow in r²SCAN.", "r²SCAN": 0.98, "HSE06": 0.78, "DD-PBE0": 0.45, "HISS": 0.48, "HSE06, relaxed": 0.73}, {"member": "cell 6, site 109", "r²SCAN": 1.41, "HSE06": 1.27, "DD-PBE0": 0.94, "HISS": 0.87, "HSE06, relaxed": 1.21}, {"member": "cell 6, site 113", "note": "Its trapped form is shallow in r²SCAN.", "r²SCAN": 1.19, "HSE06": 1.09, "DD-PBE0": 0.76, "HISS": 0.86, "HSE06, relaxed": 1.05}, {"member": "cell 6, site 124", "r²SCAN": 0.99, "HSE06": 0.73, "DD-PBE0": 0.4, "HISS": 0.27, "HSE06, relaxed": 0.69}], "agreement": {"margin": 0.05, "all methods": {"on_each_member's_sign": {"agree": 18, "disagree": 0}, "on_each_pair's_order": {"agree": 108, "disagree": 10, "too_close_to_tell": 35}}, "HSE06 against r²SCAN": {"on_each_member's_sign": {"agree": 18, "disagree": 0}, "on_each_pair's_order": {"agree": 121, "disagree": 2, "too_close_to_tell": 30}, "mean_difference": -0.168, "mean_absolute_difference_as_percent_of_the_mean_size": 15.4, "mean_absolute_difference_in_changes_between_members_as_percent_of_their_mean_size": 28.9}, "DD-PBE0 against r²SCAN": {"on_each_member's_sign": {"agree": 18, "disagree": 0}, "on_each_pair's_order": {"agree": 122, "disagree": 2, "too_close_to_tell": 29}, "mean_difference": -0.496, "mean_absolute_difference_as_percent_of_the_mean_size": 45.5, "mean_absolute_difference_in_changes_between_members_as_percent_of_their_mean_size": 30.0}, "HISS against r²SCAN": {"on_each_member's_sign": {"agree": 18, "disagree": 0}, "on_each_pair's_order": {"agree": 109, "disagree": 10, "too_close_to_tell": 34}, "mean_difference": -0.53, "mean_absolute_difference_as_percent_of_the_mean_size": 48.6, "mean_absolute_difference_in_changes_between_members_as_percent_of_their_mean_size": 64.8}, "HSE06, relaxed against r²SCAN": {"on_each_member's_sign": {"agree": 16, "disagree": 0}, "on_each_pair's_order": {"agree": 95, "disagree": 1, "too_close_to_tell": 24}, "mean_difference": -0.223, "mean_absolute_difference_as_percent_of_the_mean_size": 20.9, "mean_absolute_difference_in_changes_between_members_as_percent_of_their_mean_size": 25.4}}}, {"quantity": "the level (+1/−1) from the conduction edge once each charge has made the most downhill of its lowest few hops, if any, in eV", "methods_and_checks": ["Plane-wave PAW DFT, in periodic amorphous cells of 52 to 72 metal atoms that a learned potential quenched and r²SCAN relaxed. r²SCAN found the structures, and the hybrids are single points there. DD-PBE0 has 1/ε∞ of exact exchange, and HISS is a double range-separated hybrid. \"HSE06, relaxed\" is no single point, but has each structure converged again in HSE06. At each charge DFT relaxed starting structures about the site, and for a full shell that stayed there a learned potential proposed more. The lowest form at the site was taken, which needn't be the lowest in the cell. Where hops were searched, it then settled, step by step, into any lower minimum that it reaches with its electrons kept, either over less than 0.2 eV or, if that minimum is no hop away, by a way no higher than its lowest hop. Values are for the settled form unless they say otherwise. H was searched throughout one sphere, of radius 3.5 Å about an O, so its forms lie at different places. At +1 it's a hydroxyl. At −1 it was searched as H⁻ on metal, and separately as a hydroxyl beside two electrons that metals trap within 4.2 Å of the H, and a level takes the lower of those in each method unless it says otherwise. That second search mostly began by drawing two metals together as the O between them made way, or by making room for a lone pair on any Sn, Sb or Ge. It had no learned potential, hops or settling, so how fast its form arises is unknown, and charge 0 wasn't started from it. A formation energy has the Fermi level at the conduction edge, counts O from ½O₂ and H from ½H₂ at rest, and has Kumagai and Oba's correction for a charge's images. A level (q/q′) is the Fermi level at which those charges tie. Levels are counted from the same method's conduction edge in the perfect cell, with its atoms at rest, so a negative one is in the gap and a positive one in the band. A site that has no such form, as one that traps nothing, has no value. A random sample of defects was repeated, across some tens of amorphous oxides of In or Sn with various other cations. From each method's conduction edge, 136 levels lay on average 0.53 eV higher in r²SCAN than in the RPA with G₀W₀'s edge, and 0.38 higher in HSE06 (20 and 14% of G₀W₀'s gap). DD-PBE0's and HISS's differed from the RPA's by 2 and 4% of it (root mean squares), though their gaps are 19 and 23% wider. None of those was a one-electron level, or that of a hydroxyl's own search. Shallow forms may ionise in a larger cell. Nothing that this method gives for defects in this film has been checked against measurements. Against six measured amorphous oxides with Sn or Mg, HSE06's gaps were on average 31% too narrow, and HISS's and DD-PBE0's 12 and 15% off (root mean squares). What follows is of the same method in oxides of In, Ga and Zn alone. We found no measured thermodynamic level or formation energy of this defect in an amorphous film, so those and their trends with composition are unchecked. r²SCAN and HSE06 make H a shallow donor in crystalline ZnO, In₂O₃ and β-Ga₂O₃, as H or muonium is observed to be, while DD-PBE0 and HISS put its (+1/−1) level 0.3 eV under β-Ga₂O₃'s conduction edge. In dense amorphous InGaZnO₄ each method makes the lowest H⁺ stabler than the lowest H⁻ up to the conduction edge, in all eight cells, and in HSE06 no neutral atom was stable at any of 58 sites, as measured carriers and muons imply. A hydroxyl beside two trapped electrons, which was searched after that check, is stabler than the cell's lowest H⁺ at the edge in one of them in DD-PBE0 and HISS, and in none in r²SCAN or HSE06. With no bar set, H⁻'s filled level there (at the 50 or so sites where it stood out from the valence band) was on average 27% shallower in HSE06 than a measured state that grows with H but may be OH's, and 3 to 6% deeper in HISS and DD-PBE0. Five of hydrogen's harmonic wavenumbers in crystalline ZnO and In₂O₃ were 5.3% from measured ones in r²SCAN (root mean square, with the stretches' anharmonicity taken out), which just misses our bar of 5%. HSE06's gap of amorphous InGaZnO₄ is 21% under measured ones, and DD-PBE0's and HISS's are 8 to 9% over."], "members": [{"member": "cell 1, site 113", "r²SCAN": 1.31, "HSE06": 1.06, "DD-PBE0": 0.72, "HISS": 0.5, "HSE06, relaxed": 1.02}, {"member": "cell 1, site 133", "r²SCAN": 1.11, "HSE06": 0.95, "DD-PBE0": 0.63, "HISS": 0.63, "HSE06, relaxed": 0.91}, {"member": "cell 1, site 87", "r²SCAN": 1.2, "HSE06": 0.99, "DD-PBE0": 0.66, "HISS": 0.65, "HSE06, relaxed": 0.94}, {"member": "cell 2, site 104", "note": "Its trapped form is shallow in r²SCAN.", "r²SCAN": 0.69, "HSE06": 0.52, "DD-PBE0": 0.19, "HISS": 0.19, "HSE06, relaxed": 0.46}, {"member": "cell 2, site 106", "r²SCAN": 1.32, "HSE06": 1.13, "DD-PBE0": 0.8, "HISS": 0.77, "HSE06, relaxed": 1.08}, {"member": "cell 2, site 137", "note": "Its trapped form is shallow in r²SCAN.", "r²SCAN": 0.92, "HSE06": 0.69, "DD-PBE0": 0.37, "HISS": 0.31, "HSE06, relaxed": 0.65}, {"member": "cell 3, site 120", "r²SCAN": 1.12, "HSE06": 1.03, "DD-PBE0": 0.7, "HISS": 0.63, "HSE06, relaxed": 0.99}, {"member": "cell 3, site 128", "r²SCAN": 0.95, "HSE06": 0.8, "DD-PBE0": 0.47, "HISS": 0.37, "HSE06, relaxed": 0.76}, {"member": "cell 3, site 132", "r²SCAN": 0.81, "HSE06": 0.55, "DD-PBE0": 0.22, "HISS": 0.09, "HSE06, relaxed": 0.5}, {"member": "cell 4, site 146", "note": "Its trapped form is shallow in r²SCAN.", "r²SCAN": 1.08, "HSE06": 0.86, "DD-PBE0": 0.53, "HISS": 0.46, "HSE06, relaxed": 0.81}, {"member": "cell 4, site 62", "note": "Its trapped form is shallow in r²SCAN.", "r²SCAN": 1.26, "HSE06": 1.14, "DD-PBE0": 0.82, "HISS": 0.87}, {"member": "cell 4, site 68", "note": "Its trapped form is shallow in r²SCAN.", "r²SCAN": 1.43, "HSE06": 1.32, "DD-PBE0": 1.0, "HISS": 0.99, "HSE06, relaxed": 1.25}, {"member": "cell 5, site 117", "note": "Its trapped form is shallow in r²SCAN.", "r²SCAN": 1.29, "HSE06": 1.22, "DD-PBE0": 0.91, "HISS": 1.04}, {"member": "cell 5, site 131", "r²SCAN": 1.0, "HSE06": 0.86, "DD-PBE0": 0.53, "HISS": 0.49, "HSE06, relaxed": 0.81}, {"member": "cell 5, site 149", "note": "Its trapped form is shallow in r²SCAN.", "r²SCAN": 0.98, "HSE06": 0.78, "DD-PBE0": 0.45, "HISS": 0.48, "HSE06, relaxed": 0.73}, {"member": "cell 6, site 109", "r²SCAN": 1.33, "HSE06": 1.18, "DD-PBE0": 0.85, "HISS": 0.75, "HSE06, relaxed": 1.12}, {"member": "cell 6, site 113", "note": "Its trapped form is shallow in r²SCAN.", "r²SCAN": 1.32, "HSE06": 1.22, "DD-PBE0": 0.89, "HISS": 1.01, "HSE06, relaxed": 1.18}, {"member": "cell 6, site 124", "r²SCAN": 0.99, "HSE06": 0.73, "DD-PBE0": 0.4, "HISS": 0.27, "HSE06, relaxed": 0.69}], "agreement": {"margin": 0.05, "all methods": {"on_each_member's_sign": {"agree": 18, "disagree": 0}, "on_each_pair's_order": {"agree": 114, "disagree": 6, "too_close_to_tell": 33}}, "HSE06 against r²SCAN": {"on_each_member's_sign": {"agree": 18, "disagree": 0}, "on_each_pair's_order": {"agree": 123, "disagree": 0, "too_close_to_tell": 30}, "mean_difference": -0.171, "mean_absolute_difference_as_percent_of_the_mean_size": 15.3, "mean_absolute_difference_in_changes_between_members_as_percent_of_their_mean_size": 29.7}, "DD-PBE0 against r²SCAN": {"on_each_member's_sign": {"agree": 18, "disagree": 0}, "on_each_pair's_order": {"agree": 123, "disagree": 0, "too_close_to_tell": 30}, "mean_difference": -0.498, "mean_absolute_difference_as_percent_of_the_mean_size": 44.6, "mean_absolute_difference_in_changes_between_members_as_percent_of_their_mean_size": 31.3}, "HISS against r²SCAN": {"on_each_member's_sign": {"agree": 18, "disagree": 0}, "on_each_pair's_order": {"agree": 115, "disagree": 6, "too_close_to_tell": 32}, "mean_difference": -0.534, "mean_absolute_difference_as_percent_of_the_mean_size": 47.8, "mean_absolute_difference_in_changes_between_members_as_percent_of_their_mean_size": 66.9}, "HSE06, relaxed against r²SCAN": {"on_each_member's_sign": {"agree": 16, "disagree": 0}, "on_each_pair's_order": {"agree": 97, "disagree": 0, "too_close_to_tell": 23}, "mean_difference": -0.229, "mean_absolute_difference_as_percent_of_the_mean_size": 20.8, "mean_absolute_difference_in_changes_between_members_as_percent_of_their_mean_size": 26.2}}}, {"quantity": "the formation energy at charge +1, in eV", "methods_and_checks": ["Plane-wave PAW DFT, in periodic amorphous cells of 52 to 72 metal atoms that a learned potential quenched and r²SCAN relaxed. r²SCAN found the structures, and the hybrids are single points there. DD-PBE0 has 1/ε∞ of exact exchange, and HISS is a double range-separated hybrid. \"HSE06, relaxed\" is no single point, but has each structure converged again in HSE06. At each charge DFT relaxed starting structures about the site, and for a full shell that stayed there a learned potential proposed more. The lowest form at the site was taken, which needn't be the lowest in the cell. Where hops were searched, it then settled, step by step, into any lower minimum that it reaches with its electrons kept, either over less than 0.2 eV or, if that minimum is no hop away, by a way no higher than its lowest hop. Values are for the settled form unless they say otherwise. H was searched throughout one sphere, of radius 3.5 Å about an O, so its forms lie at different places. At +1 it's a hydroxyl. At −1 it was searched as H⁻ on metal, and separately as a hydroxyl beside two electrons that metals trap within 4.2 Å of the H, and a level takes the lower of those in each method unless it says otherwise. That second search mostly began by drawing two metals together as the O between them made way, or by making room for a lone pair on any Sn, Sb or Ge. It had no learned potential, hops or settling, so how fast its form arises is unknown, and charge 0 wasn't started from it. A formation energy has the Fermi level at the conduction edge, counts O from ½O₂ and H from ½H₂ at rest, and has Kumagai and Oba's correction for a charge's images. A level (q/q′) is the Fermi level at which those charges tie. Levels are counted from the same method's conduction edge in the perfect cell, with its atoms at rest, so a negative one is in the gap and a positive one in the band. A site that has no such form, as one that traps nothing, has no value. A random sample of defects was repeated, across some tens of amorphous oxides of In or Sn with various other cations. From each method's conduction edge, 136 levels lay on average 0.53 eV higher in r²SCAN than in the RPA with G₀W₀'s edge, and 0.38 higher in HSE06 (20 and 14% of G₀W₀'s gap). DD-PBE0's and HISS's differed from the RPA's by 2 and 4% of it (root mean squares), though their gaps are 19 and 23% wider. None of those was a one-electron level, or that of a hydroxyl's own search. Shallow forms may ionise in a larger cell. Nothing that this method gives for defects in this film has been checked against measurements. Against six measured amorphous oxides with Sn or Mg, HSE06's gaps were on average 31% too narrow, and HISS's and DD-PBE0's 12 and 15% off (root mean squares). What follows is of the same method in oxides of In, Ga and Zn alone. We found no measured thermodynamic level or formation energy of this defect in an amorphous film, so those and their trends with composition are unchecked. r²SCAN and HSE06 make H a shallow donor in crystalline ZnO, In₂O₃ and β-Ga₂O₃, as H or muonium is observed to be, while DD-PBE0 and HISS put its (+1/−1) level 0.3 eV under β-Ga₂O₃'s conduction edge. In dense amorphous InGaZnO₄ each method makes the lowest H⁺ stabler than the lowest H⁻ up to the conduction edge, in all eight cells, and in HSE06 no neutral atom was stable at any of 58 sites, as measured carriers and muons imply. A hydroxyl beside two trapped electrons, which was searched after that check, is stabler than the cell's lowest H⁺ at the edge in one of them in DD-PBE0 and HISS, and in none in r²SCAN or HSE06. With no bar set, H⁻'s filled level there (at the 50 or so sites where it stood out from the valence band) was on average 27% shallower in HSE06 than a measured state that grows with H but may be OH's, and 3 to 6% deeper in HISS and DD-PBE0. Five of hydrogen's harmonic wavenumbers in crystalline ZnO and In₂O₃ were 5.3% from measured ones in r²SCAN (root mean square, with the stretches' anharmonicity taken out), which just misses our bar of 5%. HSE06's gap of amorphous InGaZnO₄ is 21% under measured ones, and DD-PBE0's and HISS's are 8 to 9% over."], "members": [{"member": "cell 1, site 113", "note": "Its own metals are InZn2.", "r²SCAN": -1.27, "HSE06": -1.15, "DD-PBE0": -0.82, "HISS": -0.69, "HSE06, relaxed": -1.09}, {"member": "cell 1, site 133", "note": "Its own metals are InZn2.", "r²SCAN": -1.04, "HSE06": -0.89, "DD-PBE0": -0.56, "HISS": -0.48, "HSE06, relaxed": -0.84}, {"member": "cell 1, site 87", "note": "Its own metals are In2Sn.", "r²SCAN": -1.1, "HSE06": -0.97, "DD-PBE0": -0.64, "HISS": -0.56, "HSE06, relaxed": -0.93}, {"member": "cell 2, site 104", "note": "Its own metals are InSnZn.", "r²SCAN": -1.34, "HSE06": -1.19, "DD-PBE0": -0.87, "HISS": -0.88, "HSE06, relaxed": -1.13}, {"member": "cell 2, site 106", "note": "Its own metals are SnZn2.", "r²SCAN": -1.08, "HSE06": -0.88, "DD-PBE0": -0.55, "HISS": -0.4, "HSE06, relaxed": -0.86}, {"member": "cell 2, site 137", "note": "Its own metals are InSn.", "r²SCAN": -1.03, "HSE06": -0.91, "DD-PBE0": -0.59, "HISS": -0.55, "HSE06, relaxed": -0.86}, {"member": "cell 3, site 120", "note": "Its own metals are InZn2.", "r²SCAN": -1.3, "HSE06": -1.27, "DD-PBE0": -0.95, "HISS": -0.99, "HSE06, relaxed": -1.23}, {"member": "cell 3, site 128", "note": "Its own metals are InSnZn.", "r²SCAN": -1.18, "HSE06": -1.07, "DD-PBE0": -0.75, "HISS": -0.76, "HSE06, relaxed": -1.03}, {"member": "cell 3, site 132", "note": "Its own metals are In2.", "r²SCAN": -1.06, "HSE06": -1.01, "DD-PBE0": -0.69, "HISS": -0.72, "HSE06, relaxed": -0.97}, {"member": "cell 4, site 146", "note": "Its own metals are SnZn2.", "r²SCAN": -1.55, "HSE06": -1.41, "DD-PBE0": -1.09, "HISS": -1.03, "HSE06, relaxed": -1.34}, {"member": "cell 4, site 62", "note": "Its own metals are In2Sn.", "r²SCAN": -1.31, "HSE06": -1.18, "DD-PBE0": -0.86, "HISS": -0.84, "HSE06, relaxed": -1.12}, {"member": "cell 4, site 68", "note": "Its own metals are In2Zn.", "r²SCAN": -1.2, "HSE06": -1.0, "DD-PBE0": -0.68, "HISS": -0.54, "HSE06, relaxed": -0.94}, {"member": "cell 5, site 117", "note": "Its own metals are In2Zn.", "r²SCAN": -1.32, "HSE06": -1.21, "DD-PBE0": -0.89, "HISS": -0.92, "HSE06, relaxed": -1.17}, {"member": "cell 5, site 131", "note": "Its own metals are InSnZn.", "r²SCAN": -1.31, "HSE06": -1.15, "DD-PBE0": -0.83, "HISS": -0.82, "HSE06, relaxed": -1.11}, {"member": "cell 5, site 149", "note": "Its own metals are In2Zn.", "r²SCAN": -1.39, "HSE06": -1.29, "DD-PBE0": -0.96, "HISS": -1.01, "HSE06, relaxed": -1.23}, {"member": "cell 6, site 109", "note": "Its own metals are Sn2Zn.", "r²SCAN": -1.25, "HSE06": -1.05, "DD-PBE0": -0.73, "HISS": -0.6, "HSE06, relaxed": -0.99}, {"member": "cell 6, site 113", "note": "Its own metals are In2Sn.", "r²SCAN": -1.09, "HSE06": -0.97, "DD-PBE0": -0.65, "HISS": -0.63, "HSE06, relaxed": -0.91}, {"member": "cell 6, site 124", "note": "Its own metals are InSnZn.", "r²SCAN": -1.06, "HSE06": -0.87, "DD-PBE0": -0.55, "HISS": -0.45, "HSE06, relaxed": -0.81}], "agreement": {"margin": 0.05, "all methods": {"on_each_member's_sign": {"agree": 18, "disagree": 0}, "on_each_pair's_order": {"agree": 98, "disagree": 5, "too_close_to_tell": 50}}, "HSE06 against r²SCAN": {"on_each_member's_sign": {"agree": 18, "disagree": 0}, "on_each_pair's_order": {"agree": 109, "disagree": 0, "too_close_to_tell": 44}, "mean_difference": 0.134, "mean_absolute_difference_as_percent_of_the_mean_size": 11.0, "mean_absolute_difference_in_changes_between_members_as_percent_of_their_mean_size": 32.1}, "DD-PBE0 against r²SCAN": {"on_each_member's_sign": {"agree": 18, "disagree": 0}, "on_each_pair's_order": {"agree": 108, "disagree": 0, "too_close_to_tell": 45}, "mean_difference": 0.457, "mean_absolute_difference_as_percent_of_the_mean_size": 37.6, "mean_absolute_difference_in_changes_between_members_as_percent_of_their_mean_size": 32.4}, "HISS against r²SCAN": {"on_each_member's_sign": {"agree": 18, "disagree": 0}, "on_each_pair's_order": {"agree": 100, "disagree": 5, "too_close_to_tell": 48}, "mean_difference": 0.501, "mean_absolute_difference_as_percent_of_the_mean_size": 41.2, "mean_absolute_difference_in_changes_between_members_as_percent_of_their_mean_size": 76.8}, "HSE06, relaxed against r²SCAN": {"on_each_member's_sign": {"agree": 18, "disagree": 0}, "on_each_pair's_order": {"agree": 108, "disagree": 0, "too_close_to_tell": 45}, "mean_difference": 0.184, "mean_absolute_difference_as_percent_of_the_mean_size": 15.2, "mean_absolute_difference_in_changes_between_members_as_percent_of_their_mean_size": 34.5}}}, {"quantity": "the formation energy at charge −1, in eV", "methods_and_checks": ["Plane-wave PAW DFT, in periodic amorphous cells of 52 to 72 metal atoms that a learned potential quenched and r²SCAN relaxed. r²SCAN found the structures, and the hybrids are single points there. DD-PBE0 has 1/ε∞ of exact exchange, and HISS is a double range-separated hybrid. \"HSE06, relaxed\" is no single point, but has each structure converged again in HSE06. At each charge DFT relaxed starting structures about the site, and for a full shell that stayed there a learned potential proposed more. The lowest form at the site was taken, which needn't be the lowest in the cell. Where hops were searched, it then settled, step by step, into any lower minimum that it reaches with its electrons kept, either over less than 0.2 eV or, if that minimum is no hop away, by a way no higher than its lowest hop. Values are for the settled form unless they say otherwise. H was searched throughout one sphere, of radius 3.5 Å about an O, so its forms lie at different places. At +1 it's a hydroxyl. At −1 it was searched as H⁻ on metal, and separately as a hydroxyl beside two electrons that metals trap within 4.2 Å of the H, and a level takes the lower of those in each method unless it says otherwise. That second search mostly began by drawing two metals together as the O between them made way, or by making room for a lone pair on any Sn, Sb or Ge. It had no learned potential, hops or settling, so how fast its form arises is unknown, and charge 0 wasn't started from it. A formation energy has the Fermi level at the conduction edge, counts O from ½O₂ and H from ½H₂ at rest, and has Kumagai and Oba's correction for a charge's images. A level (q/q′) is the Fermi level at which those charges tie. Levels are counted from the same method's conduction edge in the perfect cell, with its atoms at rest, so a negative one is in the gap and a positive one in the band. A site that has no such form, as one that traps nothing, has no value. A random sample of defects was repeated, across some tens of amorphous oxides of In or Sn with various other cations. From each method's conduction edge, 136 levels lay on average 0.53 eV higher in r²SCAN than in the RPA with G₀W₀'s edge, and 0.38 higher in HSE06 (20 and 14% of G₀W₀'s gap). DD-PBE0's and HISS's differed from the RPA's by 2 and 4% of it (root mean squares), though their gaps are 19 and 23% wider. None of those was a one-electron level, or that of a hydroxyl's own search. Shallow forms may ionise in a larger cell. Nothing that this method gives for defects in this film has been checked against measurements. Against six measured amorphous oxides with Sn or Mg, HSE06's gaps were on average 31% too narrow, and HISS's and DD-PBE0's 12 and 15% off (root mean squares). What follows is of the same method in oxides of In, Ga and Zn alone. We found no measured thermodynamic level or formation energy of this defect in an amorphous film, so those and their trends with composition are unchecked. r²SCAN and HSE06 make H a shallow donor in crystalline ZnO, In₂O₃ and β-Ga₂O₃, as H or muonium is observed to be, while DD-PBE0 and HISS put its (+1/−1) level 0.3 eV under β-Ga₂O₃'s conduction edge. In dense amorphous InGaZnO₄ each method makes the lowest H⁺ stabler than the lowest H⁻ up to the conduction edge, in all eight cells, and in HSE06 no neutral atom was stable at any of 58 sites, as measured carriers and muons imply. A hydroxyl beside two trapped electrons, which was searched after that check, is stabler than the cell's lowest H⁺ at the edge in one of them in DD-PBE0 and HISS, and in none in r²SCAN or HSE06. With no bar set, H⁻'s filled level there (at the 50 or so sites where it stood out from the valence band) was on average 27% shallower in HSE06 than a measured state that grows with H but may be OH's, and 3 to 6% deeper in HISS and DD-PBE0. Five of hydrogen's harmonic wavenumbers in crystalline ZnO and In₂O₃ were 5.3% from measured ones in r²SCAN (root mean square, with the stretches' anharmonicity taken out), which just misses our bar of 5%. HSE06's gap of amorphous InGaZnO₄ is 21% under measured ones, and DD-PBE0's and HISS's are 8 to 9% over."], "members": [{"member": "cell 1, site 113", "r²SCAN": 1.35, "HSE06": 0.98, "DD-PBE0": 0.63, "HISS": 0.32, "HSE06, relaxed": 0.95}, {"member": "cell 1, site 133", "r²SCAN": 1.19, "HSE06": 1.02, "DD-PBE0": 0.69, "HISS": 0.77, "HSE06, relaxed": 0.98}, {"member": "cell 1, site 87", "r²SCAN": 1.21, "HSE06": 0.93, "DD-PBE0": 0.6, "HISS": 0.64, "HSE06, relaxed": 0.89}, {"member": "cell 2, site 104", "note": "Its trapped form is shallow in r²SCAN.", "r²SCAN": 0.04, "HSE06": -0.16, "DD-PBE0": -0.49, "HISS": -0.5, "HSE06, relaxed": -0.2}, {"member": "cell 2, site 106", "r²SCAN": 1.48, "HSE06": 1.26, "DD-PBE0": 0.92, "HISS": 0.87, "HSE06, relaxed": 1.23}, {"member": "cell 2, site 137", "note": "Its trapped form is shallow in r²SCAN.", "r²SCAN": 0.75, "HSE06": 0.5, "DD-PBE0": 0.18, "HISS": 0.22, "HSE06, relaxed": 0.44}, {"member": "cell 3, site 120", "r²SCAN": 0.88, "HSE06": 0.79, "DD-PBE0": 0.45, "HISS": 0.32, "HSE06, relaxed": 0.75}, {"member": "cell 3, site 128", "r²SCAN": 0.73, "HSE06": 0.54, "DD-PBE0": 0.2, "HISS": -0.03, "HSE06, relaxed": 0.5}, {"member": "cell 3, site 132", "r²SCAN": 0.43, "HSE06": 0.08, "DD-PBE0": -0.25, "HISS": -0.41, "HSE06, relaxed": 0.03}, {"member": "cell 4, site 146", "note": "Its trapped form is shallow in r²SCAN.", "r²SCAN": 0.6, "HSE06": 0.3, "DD-PBE0": -0.04, "HISS": -0.12, "HSE06, relaxed": 0.27}, {"member": "cell 4, site 62", "note": "Its trapped form is shallow in r²SCAN.", "r²SCAN": 1.22, "HSE06": 1.09, "DD-PBE0": 0.78, "HISS": 0.91}, {"member": "cell 4, site 68", "note": "Its trapped form is shallow in r²SCAN.", "r²SCAN": 1.26, "HSE06": 1.14, "DD-PBE0": 0.82, "HISS": 0.84, "HSE06, relaxed": 1.07}, {"member": "cell 5, site 117", "note": "Its trapped form is shallow in r²SCAN.", "r²SCAN": 1.18, "HSE06": 1.12, "DD-PBE0": 0.81, "HISS": 1.02}, {"member": "cell 5, site 131", "r²SCAN": 0.69, "HSE06": 0.57, "DD-PBE0": 0.24, "HISS": 0.15, "HSE06, relaxed": 0.51}, {"member": "cell 5, site 149", "note": "Its trapped form is shallow in r²SCAN.", "r²SCAN": 0.56, "HSE06": 0.27, "DD-PBE0": -0.05, "HISS": -0.05, "HSE06, relaxed": 0.23}, {"member": "cell 6, site 109", "r²SCAN": 1.58, "HSE06": 1.49, "DD-PBE0": 1.16, "HISS": 1.13, "HSE06, relaxed": 1.42}, {"member": "cell 6, site 113", "note": "Its trapped form is shallow in r²SCAN.", "r²SCAN": 1.29, "HSE06": 1.21, "DD-PBE0": 0.88, "HISS": 1.09, "HSE06, relaxed": 1.19}, {"member": "cell 6, site 124", "r²SCAN": 0.91, "HSE06": 0.59, "DD-PBE0": 0.25, "HISS": 0.08, "HSE06, relaxed": 0.58}], "agreement": {"margin": 0.05, "all methods": {"on_each_member's_sign": {"agree": 13, "disagree": 2, "too_close_to_tell": 3}, "on_each_pair's_order": {"agree": 122, "disagree": 13, "too_close_to_tell": 18}}, "HSE06 against r²SCAN": {"on_each_member's_sign": {"agree": 17, "disagree": 0, "too_close_to_tell": 1}, "on_each_pair's_order": {"agree": 129, "disagree": 5, "too_close_to_tell": 19}, "mean_difference": -0.202, "mean_absolute_difference_as_percent_of_the_mean_size": 20.9, "mean_absolute_difference_in_changes_between_members_as_percent_of_their_mean_size": 25.1}, "DD-PBE0 against r²SCAN": {"on_each_member's_sign": {"agree": 14, "disagree": 1, "too_close_to_tell": 3}, "on_each_pair's_order": {"agree": 129, "disagree": 6, "too_close_to_tell": 18}, "mean_difference": -0.532, "mean_absolute_difference_as_percent_of_the_mean_size": 55.2, "mean_absolute_difference_in_changes_between_members_as_percent_of_their_mean_size": 26.3}, "HISS against r²SCAN": {"on_each_member's_sign": {"agree": 13, "disagree": 2, "too_close_to_tell": 3}, "on_each_pair's_order": {"agree": 124, "disagree": 11, "too_close_to_tell": 18}, "mean_difference": -0.561, "mean_absolute_difference_as_percent_of_the_mean_size": 58.2, "mean_absolute_difference_in_changes_between_members_as_percent_of_their_mean_size": 54.6}, "HSE06, relaxed against r²SCAN": {"on_each_member's_sign": {"agree": 14, "disagree": 0, "too_close_to_tell": 2}, "on_each_pair's_order": {"agree": 108, "disagree": 3, "too_close_to_tell": 9}, "mean_difference": -0.257, "mean_absolute_difference_as_percent_of_the_mean_size": 27.5, "mean_absolute_difference_in_changes_between_members_as_percent_of_their_mean_size": 21.9}}}, {"quantity": "the level (+1/−1) from the conduction edge with H⁻ alone at −1, in eV", "methods_and_checks": ["Plane-wave PAW DFT, in periodic amorphous cells of 52 to 72 metal atoms that a learned potential quenched and r²SCAN relaxed. r²SCAN found the structures, and the hybrids are single points there. DD-PBE0 has 1/ε∞ of exact exchange, and HISS is a double range-separated hybrid. \"HSE06, relaxed\" is no single point, but has each structure converged again in HSE06. At each charge DFT relaxed starting structures about the site, and for a full shell that stayed there a learned potential proposed more. The lowest form at the site was taken, which needn't be the lowest in the cell. Where hops were searched, it then settled, step by step, into any lower minimum that it reaches with its electrons kept, either over less than 0.2 eV or, if that minimum is no hop away, by a way no higher than its lowest hop. Values are for the settled form unless they say otherwise. H was searched throughout one sphere, of radius 3.5 Å about an O, so its forms lie at different places. At +1 it's a hydroxyl. At −1 it was searched as H⁻ on metal, and separately as a hydroxyl beside two electrons that metals trap within 4.2 Å of the H, and a level takes the lower of those in each method unless it says otherwise. That second search mostly began by drawing two metals together as the O between them made way, or by making room for a lone pair on any Sn, Sb or Ge. It had no learned potential, hops or settling, so how fast its form arises is unknown, and charge 0 wasn't started from it. A formation energy has the Fermi level at the conduction edge, counts O from ½O₂ and H from ½H₂ at rest, and has Kumagai and Oba's correction for a charge's images. A level (q/q′) is the Fermi level at which those charges tie. Levels are counted from the same method's conduction edge in the perfect cell, with its atoms at rest, so a negative one is in the gap and a positive one in the band. A site that has no such form, as one that traps nothing, has no value. A random sample of defects was repeated, across some tens of amorphous oxides of In or Sn with various other cations. From each method's conduction edge, 136 levels lay on average 0.53 eV higher in r²SCAN than in the RPA with G₀W₀'s edge, and 0.38 higher in HSE06 (20 and 14% of G₀W₀'s gap). DD-PBE0's and HISS's differed from the RPA's by 2 and 4% of it (root mean squares), though their gaps are 19 and 23% wider. None of those was a one-electron level, or that of a hydroxyl's own search. Shallow forms may ionise in a larger cell. Nothing that this method gives for defects in this film has been checked against measurements. Against six measured amorphous oxides with Sn or Mg, HSE06's gaps were on average 31% too narrow, and HISS's and DD-PBE0's 12 and 15% off (root mean squares). What follows is of the same method in oxides of In, Ga and Zn alone. We found no measured thermodynamic level or formation energy of this defect in an amorphous film, so those and their trends with composition are unchecked. r²SCAN and HSE06 make H a shallow donor in crystalline ZnO, In₂O₃ and β-Ga₂O₃, as H or muonium is observed to be, while DD-PBE0 and HISS put its (+1/−1) level 0.3 eV under β-Ga₂O₃'s conduction edge. In dense amorphous InGaZnO₄ each method makes the lowest H⁺ stabler than the lowest H⁻ up to the conduction edge, in all eight cells, and in HSE06 no neutral atom was stable at any of 58 sites, as measured carriers and muons imply. A hydroxyl beside two trapped electrons, which was searched after that check, is stabler than the cell's lowest H⁺ at the edge in one of them in DD-PBE0 and HISS, and in none in r²SCAN or HSE06. With no bar set, H⁻'s filled level there (at the 50 or so sites where it stood out from the valence band) was on average 27% shallower in HSE06 than a measured state that grows with H but may be OH's, and 3 to 6% deeper in HISS and DD-PBE0. Five of hydrogen's harmonic wavenumbers in crystalline ZnO and In₂O₃ were 5.3% from measured ones in r²SCAN (root mean square, with the stretches' anharmonicity taken out), which just misses our bar of 5%. HSE06's gap of amorphous InGaZnO₄ is 21% under measured ones, and DD-PBE0's and HISS's are 8 to 9% over."], "members": [{"member": "cell 1, site 113", "r²SCAN": 1.54, "HSE06": 1.26, "DD-PBE0": 0.92, "HISS": 0.56, "HSE06, relaxed": 1.21}, {"member": "cell 1, site 133", "r²SCAN": 1.48, "HSE06": 1.35, "DD-PBE0": 1.02, "HISS": 0.97, "HSE06, relaxed": 1.29}, {"member": "cell 1, site 87", "r²SCAN": 1.5, "HSE06": 1.38, "DD-PBE0": 1.04, "HISS": 0.97, "HSE06, relaxed": 1.33}, {"member": "cell 2, site 104", "r²SCAN": 1.33, "HSE06": 1.21, "DD-PBE0": 0.89, "HISS": 0.86, "HSE06, relaxed": 1.16}, {"member": "cell 2, site 106", "r²SCAN": 1.65, "HSE06": 1.56, "DD-PBE0": 1.22, "HISS": 1.13, "HSE06, relaxed": 1.52}, {"member": "cell 2, site 137", "r²SCAN": 1.13, "HSE06": 0.99, "DD-PBE0": 0.66, "HISS": 0.58, "HSE06, relaxed": 0.94}, {"member": "cell 3, site 120", "r²SCAN": 1.09, "HSE06": 1.03, "DD-PBE0": 0.7, "HISS": 0.66, "HSE06, relaxed": 0.99}, {"member": "cell 3, site 128", "r²SCAN": 0.95, "HSE06": 0.8, "DD-PBE0": 0.47, "HISS": 0.37, "HSE06, relaxed": 0.76}, {"member": "cell 3, site 132", "r²SCAN": 1.56, "HSE06": 1.44, "DD-PBE0": 1.11, "HISS": 1.05, "HSE06, relaxed": 1.4}, {"member": "cell 4, site 146", "r²SCAN": 1.39, "HSE06": 1.24, "DD-PBE0": 0.91, "HISS": 0.81, "HSE06, relaxed": 1.18}, {"member": "cell 4, site 68", "r²SCAN": 1.43, "HSE06": 1.22, "DD-PBE0": 0.89, "HISS": 0.74, "HSE06, relaxed": 1.17}, {"member": "cell 5, site 117", "r²SCAN": 1.44, "HSE06": 1.32, "DD-PBE0": 0.99, "HISS": 0.97, "HSE06, relaxed": 1.28}, {"member": "cell 5, site 131", "r²SCAN": 1.0, "HSE06": 0.87, "DD-PBE0": 0.54, "HISS": 0.49, "HSE06, relaxed": 0.81}, {"member": "cell 5, site 149", "r²SCAN": 1.53, "HSE06": 1.41, "DD-PBE0": 1.08, "HISS": 1.1, "HSE06, relaxed": 1.35}, {"member": "cell 6, site 109", "r²SCAN": 1.41, "HSE06": 1.27, "DD-PBE0": 0.94, "HISS": 0.87, "HSE06, relaxed": 1.22}, {"member": "cell 6, site 113", "r²SCAN": 1.8, "HSE06": 1.72, "DD-PBE0": 1.4, "HISS": 1.47, "HSE06, relaxed": 1.67}, {"member": "cell 6, site 124", "r²SCAN": 1.32, "HSE06": 1.16, "DD-PBE0": 0.83, "HISS": 0.74, "HSE06, relaxed": 1.11}], "agreement": {"margin": 0.05, "all methods": {"on_each_member's_sign": {"agree": 17, "disagree": 0}, "on_each_pair's_order": {"agree": 103, "disagree": 9, "too_close_to_tell": 24}}, "HSE06 against r²SCAN": {"on_each_member's_sign": {"agree": 17, "disagree": 0}, "on_each_pair's_order": {"agree": 110, "disagree": 2, "too_close_to_tell": 24}, "mean_difference": -0.136, "mean_absolute_difference_as_percent_of_the_mean_size": 9.9, "mean_absolute_difference_in_changes_between_members_as_percent_of_their_mean_size": 19.5}, "DD-PBE0 against r²SCAN": {"on_each_member's_sign": {"agree": 17, "disagree": 0}, "on_each_pair's_order": {"agree": 108, "disagree": 2, "too_close_to_tell": 26}, "mean_difference": -0.467, "mean_absolute_difference_as_percent_of_the_mean_size": 33.7, "mean_absolute_difference_in_changes_between_members_as_percent_of_their_mean_size": 20.2}, "HISS against r²SCAN": {"on_each_member's_sign": {"agree": 17, "disagree": 0}, "on_each_pair's_order": {"agree": 103, "disagree": 9, "too_close_to_tell": 24}, "mean_difference": -0.542, "mean_absolute_difference_as_percent_of_the_mean_size": 39.1, "mean_absolute_difference_in_changes_between_members_as_percent_of_their_mean_size": 51.2}, "HSE06, relaxed against r²SCAN": {"on_each_member's_sign": {"agree": 17, "disagree": 0}, "on_each_pair's_order": {"agree": 109, "disagree": 2, "too_close_to_tell": 25}, "mean_difference": -0.186, "mean_absolute_difference_as_percent_of_the_mean_size": 13.4, "mean_absolute_difference_in_changes_between_members_as_percent_of_their_mean_size": 20.9}}}, {"quantity": "the formation energy at charge −1 with H⁻ alone, in eV", "methods_and_checks": ["Plane-wave PAW DFT, in periodic amorphous cells of 52 to 72 metal atoms that a learned potential quenched and r²SCAN relaxed. r²SCAN found the structures, and the hybrids are single points there. DD-PBE0 has 1/ε∞ of exact exchange, and HISS is a double range-separated hybrid. \"HSE06, relaxed\" is no single point, but has each structure converged again in HSE06. At each charge DFT relaxed starting structures about the site, and for a full shell that stayed there a learned potential proposed more. The lowest form at the site was taken, which needn't be the lowest in the cell. Where hops were searched, it then settled, step by step, into any lower minimum that it reaches with its electrons kept, either over less than 0.2 eV or, if that minimum is no hop away, by a way no higher than its lowest hop. Values are for the settled form unless they say otherwise. H was searched throughout one sphere, of radius 3.5 Å about an O, so its forms lie at different places. At +1 it's a hydroxyl. At −1 it was searched as H⁻ on metal, and separately as a hydroxyl beside two electrons that metals trap within 4.2 Å of the H, and a level takes the lower of those in each method unless it says otherwise. That second search mostly began by drawing two metals together as the O between them made way, or by making room for a lone pair on any Sn, Sb or Ge. It had no learned potential, hops or settling, so how fast its form arises is unknown, and charge 0 wasn't started from it. A formation energy has the Fermi level at the conduction edge, counts O from ½O₂ and H from ½H₂ at rest, and has Kumagai and Oba's correction for a charge's images. A level (q/q′) is the Fermi level at which those charges tie. Levels are counted from the same method's conduction edge in the perfect cell, with its atoms at rest, so a negative one is in the gap and a positive one in the band. A site that has no such form, as one that traps nothing, has no value. A random sample of defects was repeated, across some tens of amorphous oxides of In or Sn with various other cations. From each method's conduction edge, 136 levels lay on average 0.53 eV higher in r²SCAN than in the RPA with G₀W₀'s edge, and 0.38 higher in HSE06 (20 and 14% of G₀W₀'s gap). DD-PBE0's and HISS's differed from the RPA's by 2 and 4% of it (root mean squares), though their gaps are 19 and 23% wider. None of those was a one-electron level, or that of a hydroxyl's own search. Shallow forms may ionise in a larger cell. Nothing that this method gives for defects in this film has been checked against measurements. Against six measured amorphous oxides with Sn or Mg, HSE06's gaps were on average 31% too narrow, and HISS's and DD-PBE0's 12 and 15% off (root mean squares). What follows is of the same method in oxides of In, Ga and Zn alone. We found no measured thermodynamic level or formation energy of this defect in an amorphous film, so those and their trends with composition are unchecked. r²SCAN and HSE06 make H a shallow donor in crystalline ZnO, In₂O₃ and β-Ga₂O₃, as H or muonium is observed to be, while DD-PBE0 and HISS put its (+1/−1) level 0.3 eV under β-Ga₂O₃'s conduction edge. In dense amorphous InGaZnO₄ each method makes the lowest H⁺ stabler than the lowest H⁻ up to the conduction edge, in all eight cells, and in HSE06 no neutral atom was stable at any of 58 sites, as measured carriers and muons imply. A hydroxyl beside two trapped electrons, which was searched after that check, is stabler than the cell's lowest H⁺ at the edge in one of them in DD-PBE0 and HISS, and in none in r²SCAN or HSE06. With no bar set, H⁻'s filled level there (at the 50 or so sites where it stood out from the valence band) was on average 27% shallower in HSE06 than a measured state that grows with H but may be OH's, and 3 to 6% deeper in HISS and DD-PBE0. Five of hydrogen's harmonic wavenumbers in crystalline ZnO and In₂O₃ were 5.3% from measured ones in r²SCAN (root mean square, with the stretches' anharmonicity taken out), which just misses our bar of 5%. HSE06's gap of amorphous InGaZnO₄ is 21% under measured ones, and DD-PBE0's and HISS's are 8 to 9% over."], "members": [{"member": "cell 1, site 113", "note": "Its own metals are InZn2.", "r²SCAN": 1.8, "HSE06": 1.37, "DD-PBE0": 1.02, "HISS": 0.43, "HSE06, relaxed": 1.34}, {"member": "cell 1, site 133", "note": "Its own metals are InSn.", "r²SCAN": 1.93, "HSE06": 1.82, "DD-PBE0": 1.48, "HISS": 1.46, "HSE06, relaxed": 1.75}, {"member": "cell 1, site 87", "note": "Its own metals are InSn.", "r²SCAN": 1.89, "HSE06": 1.79, "DD-PBE0": 1.45, "HISS": 1.37, "HSE06, relaxed": 1.74}, {"member": "cell 2, site 104", "note": "Its own metals are InSn.", "r²SCAN": 1.31, "HSE06": 1.24, "DD-PBE0": 0.9, "HISS": 0.85, "HSE06, relaxed": 1.2}, {"member": "cell 2, site 106", "note": "Its own metals are SnZn.", "r²SCAN": 2.22, "HSE06": 2.23, "DD-PBE0": 1.89, "HISS": 1.85, "HSE06, relaxed": 2.18}, {"member": "cell 2, site 137", "note": "Its own metals are Zn2.", "r²SCAN": 1.22, "HSE06": 1.07, "DD-PBE0": 0.73, "HISS": 0.6, "HSE06, relaxed": 1.02}, {"member": "cell 3, site 120", "note": "Its own metals are InZn2.", "r²SCAN": 0.88, "HSE06": 0.79, "DD-PBE0": 0.45, "HISS": 0.32, "HSE06, relaxed": 0.75}, {"member": "cell 3, site 128", "note": "Its own metals are InZn.", "r²SCAN": 0.73, "HSE06": 0.54, "DD-PBE0": 0.2, "HISS": -0.03, "HSE06, relaxed": 0.5}, {"member": "cell 3, site 132", "note": "Its own metals are In2.", "r²SCAN": 2.06, "HSE06": 1.86, "DD-PBE0": 1.52, "HISS": 1.37, "HSE06, relaxed": 1.82}, {"member": "cell 4, site 146", "note": "Its own metals are Sn.", "r²SCAN": 1.24, "HSE06": 1.07, "DD-PBE0": 0.72, "HISS": 0.6, "HSE06, relaxed": 1.02}, {"member": "cell 4, site 68", "note": "Its own metals are InZn.", "r²SCAN": 1.66, "HSE06": 1.45, "DD-PBE0": 1.11, "HISS": 0.93, "HSE06, relaxed": 1.4}, {"member": "cell 5, site 117", "note": "Its own metals are Sn.", "r²SCAN": 1.56, "HSE06": 1.42, "DD-PBE0": 1.08, "HISS": 1.02, "HSE06, relaxed": 1.38}, {"member": "cell 5, site 131", "note": "Its own metals are InZn.", "r²SCAN": 0.69, "HSE06": 0.59, "DD-PBE0": 0.25, "HISS": 0.15, "HSE06, relaxed": 0.51}, {"member": "cell 5, site 149", "note": "Its own metals are InSn.", "r²SCAN": 1.66, "HSE06": 1.53, "DD-PBE0": 1.19, "HISS": 1.18, "HSE06, relaxed": 1.47}, {"member": "cell 6, site 109", "note": "Its own metals are In2Zn.", "r²SCAN": 1.58, "HSE06": 1.49, "DD-PBE0": 1.16, "HISS": 1.13, "HSE06, relaxed": 1.45}, {"member": "cell 6, site 113", "note": "Its own metals are InSnZn.", "r²SCAN": 2.5, "HSE06": 2.47, "DD-PBE0": 2.15, "HISS": 2.3, "HSE06, relaxed": 2.43}, {"member": "cell 6, site 124", "note": "Its own metals are InSn.", "r²SCAN": 1.57, "HSE06": 1.44, "DD-PBE0": 1.11, "HISS": 1.03, "HSE06, relaxed": 1.41}], "agreement": {"margin": 0.05, "all methods": {"on_each_member's_sign": {"agree": 16, "disagree": 0, "too_close_to_tell": 1}, "on_each_pair's_order": {"agree": 115, "disagree": 12, "too_close_to_tell": 9}}, "HSE06 against r²SCAN": {"on_each_member's_sign": {"agree": 17, "disagree": 0}, "on_each_pair's_order": {"agree": 119, "disagree": 4, "too_close_to_tell": 13}, "mean_difference": -0.137, "mean_absolute_difference_as_percent_of_the_mean_size": 8.9, "mean_absolute_difference_in_changes_between_members_as_percent_of_their_mean_size": 16.6}, "DD-PBE0 against r²SCAN": {"on_each_member's_sign": {"agree": 17, "disagree": 0}, "on_each_pair's_order": {"agree": 119, "disagree": 5, "too_close_to_tell": 12}, "mean_difference": -0.476, "mean_absolute_difference_as_percent_of_the_mean_size": 30.5, "mean_absolute_difference_in_changes_between_members_as_percent_of_their_mean_size": 17.4}, "HISS against r²SCAN": {"on_each_member's_sign": {"agree": 16, "disagree": 0, "too_close_to_tell": 1}, "on_each_pair's_order": {"agree": 115, "disagree": 12, "too_close_to_tell": 9}, "mean_difference": -0.585, "mean_absolute_difference_as_percent_of_the_mean_size": 37.5, "mean_absolute_difference_in_changes_between_members_as_percent_of_their_mean_size": 40.4}, "HSE06, relaxed against r²SCAN": {"on_each_member's_sign": {"agree": 17, "disagree": 0}, "on_each_pair's_order": {"agree": 120, "disagree": 4, "too_close_to_tell": 12}, "mean_difference": -0.184, "mean_absolute_difference_as_percent_of_the_mean_size": 11.8, "mean_absolute_difference_in_changes_between_members_as_percent_of_their_mean_size": 16.4}}}, {"quantity": "the energy at charge −1 of the hydroxyl beside trapped electrons, over H⁻'s, in eV", "methods_and_checks": ["Plane-wave PAW DFT, in periodic amorphous cells of 52 to 72 metal atoms that a learned potential quenched and r²SCAN relaxed. r²SCAN found the structures, and the hybrids are single points there. DD-PBE0 has 1/ε∞ of exact exchange, and HISS is a double range-separated hybrid. \"HSE06, relaxed\" is no single point, but has each structure converged again in HSE06. At each charge DFT relaxed starting structures about the site, and for a full shell that stayed there a learned potential proposed more. The lowest form at the site was taken, which needn't be the lowest in the cell. Where hops were searched, it then settled, step by step, into any lower minimum that it reaches with its electrons kept, either over less than 0.2 eV or, if that minimum is no hop away, by a way no higher than its lowest hop. Values are for the settled form unless they say otherwise. H was searched throughout one sphere, of radius 3.5 Å about an O, so its forms lie at different places. At +1 it's a hydroxyl. At −1 it was searched as H⁻ on metal, and separately as a hydroxyl beside two electrons that metals trap within 4.2 Å of the H, and a level takes the lower of those in each method unless it says otherwise. That second search mostly began by drawing two metals together as the O between them made way, or by making room for a lone pair on any Sn, Sb or Ge. It had no learned potential, hops or settling, so how fast its form arises is unknown, and charge 0 wasn't started from it. A formation energy has the Fermi level at the conduction edge, counts O from ½O₂ and H from ½H₂ at rest, and has Kumagai and Oba's correction for a charge's images. A level (q/q′) is the Fermi level at which those charges tie. Levels are counted from the same method's conduction edge in the perfect cell, with its atoms at rest, so a negative one is in the gap and a positive one in the band. A site that has no such form, as one that traps nothing, has no value. A random sample of defects was repeated, across some tens of amorphous oxides of In or Sn with various other cations. From each method's conduction edge, 136 levels lay on average 0.53 eV higher in r²SCAN than in the RPA with G₀W₀'s edge, and 0.38 higher in HSE06 (20 and 14% of G₀W₀'s gap). DD-PBE0's and HISS's differed from the RPA's by 2 and 4% of it (root mean squares), though their gaps are 19 and 23% wider. None of those was a one-electron level, or that of a hydroxyl's own search. Shallow forms may ionise in a larger cell. Nothing that this method gives for defects in this film has been checked against measurements. Against six measured amorphous oxides with Sn or Mg, HSE06's gaps were on average 31% too narrow, and HISS's and DD-PBE0's 12 and 15% off (root mean squares). What follows is of the same method in oxides of In, Ga and Zn alone. We found no measured thermodynamic level or formation energy of this defect in an amorphous film, so those and their trends with composition are unchecked. r²SCAN and HSE06 make H a shallow donor in crystalline ZnO, In₂O₃ and β-Ga₂O₃, as H or muonium is observed to be, while DD-PBE0 and HISS put its (+1/−1) level 0.3 eV under β-Ga₂O₃'s conduction edge. In dense amorphous InGaZnO₄ each method makes the lowest H⁺ stabler than the lowest H⁻ up to the conduction edge, in all eight cells, and in HSE06 no neutral atom was stable at any of 58 sites, as measured carriers and muons imply. A hydroxyl beside two trapped electrons, which was searched after that check, is stabler than the cell's lowest H⁺ at the edge in one of them in DD-PBE0 and HISS, and in none in r²SCAN or HSE06. With no bar set, H⁻'s filled level there (at the 50 or so sites where it stood out from the valence band) was on average 27% shallower in HSE06 than a measured state that grows with H but may be OH's, and 3 to 6% deeper in HISS and DD-PBE0. Five of hydrogen's harmonic wavenumbers in crystalline ZnO and In₂O₃ were 5.3% from measured ones in r²SCAN (root mean square, with the stretches' anharmonicity taken out), which just misses our bar of 5%. HSE06's gap of amorphous InGaZnO₄ is 21% under measured ones, and DD-PBE0's and HISS's are 8 to 9% over."], "members": [{"member": "cell 1, site 113", "r²SCAN": -0.45, "HSE06": -0.39, "DD-PBE0": -0.38, "HISS": -0.11, "HSE06, relaxed": -0.39}, {"member": "cell 1, site 133", "r²SCAN": -0.74, "HSE06": -0.8, "DD-PBE0": -0.79, "HISS": -0.69, "HSE06, relaxed": -0.76}, {"member": "cell 1, site 87", "r²SCAN": -0.68, "HSE06": -0.86, "DD-PBE0": -0.84, "HISS": -0.73, "HSE06, relaxed": -0.85}, {"member": "cell 2, site 104", "note": "Its trapped form is shallow in r²SCAN.", "r²SCAN": -1.28, "HSE06": -1.39, "DD-PBE0": -1.38, "HISS": -1.35, "HSE06, relaxed": -1.4}, {"member": "cell 2, site 106", "r²SCAN": -0.74, "HSE06": -0.97, "DD-PBE0": -0.97, "HISS": -0.99, "HSE06, relaxed": -0.95}, {"member": "cell 2, site 137", "note": "Its trapped form is shallow in r²SCAN.", "r²SCAN": -0.47, "HSE06": -0.57, "DD-PBE0": -0.55, "HISS": -0.39, "HSE06, relaxed": -0.58}, {"member": "cell 3, site 120", "note": "Its trapped form is shallow in r²SCAN.", "r²SCAN": 0.65, "HSE06": 0.67, "DD-PBE0": 0.74, "HISS": 1.1, "HSE06, relaxed": 0.58}, {"member": "cell 3, site 128", "note": "Its trapped form is shallow in r²SCAN.", "r²SCAN": 0.52, "HSE06": 0.57, "DD-PBE0": 0.61, "HISS": 0.97, "HSE06, relaxed": 0.54}, {"member": "cell 3, site 132", "r²SCAN": -1.62, "HSE06": -1.78, "DD-PBE0": -1.77, "HISS": -1.79, "HSE06, relaxed": -1.79}, {"member": "cell 4, site 146", "note": "Its trapped form is shallow in r²SCAN.", "r²SCAN": -0.64, "HSE06": -0.77, "DD-PBE0": -0.76, "HISS": -0.72, "HSE06, relaxed": -0.75}, {"member": "cell 4, site 68", "note": "Its trapped form is shallow in r²SCAN.", "r²SCAN": -0.4, "HSE06": -0.3, "DD-PBE0": -0.29, "HISS": -0.09, "HSE06, relaxed": -0.33}, {"member": "cell 5, site 117", "note": "Its trapped form is shallow in r²SCAN.", "r²SCAN": -0.39, "HSE06": -0.3, "DD-PBE0": -0.27, "HISS": 0.0}, {"member": "cell 5, site 131", "r²SCAN": 0.09, "HSE06": -0.02, "DD-PBE0": -0.01, "HISS": 0.11, "HSE06, relaxed": 0.02}, {"member": "cell 5, site 149", "note": "Its trapped form is shallow in r²SCAN.", "r²SCAN": -1.1, "HSE06": -1.25, "DD-PBE0": -1.25, "HISS": -1.23, "HSE06, relaxed": -1.24}, {"member": "cell 6, site 109", "note": "Its trapped form is shallow in r²SCAN.", "r²SCAN": 0.06, "HSE06": 0.04, "DD-PBE0": 0.1, "HISS": 0.41, "HSE06, relaxed": -0.03}, {"member": "cell 6, site 113", "note": "Its trapped form is shallow in r²SCAN.", "r²SCAN": -1.21, "HSE06": -1.25, "DD-PBE0": -1.26, "HISS": -1.22, "HSE06, relaxed": -1.24}, {"member": "cell 6, site 124", "r²SCAN": -0.66, "HSE06": -0.85, "DD-PBE0": -0.86, "HISS": -0.95, "HSE06, relaxed": -0.83}], "agreement": {"margin": 0.05, "all methods": {"on_each_member's_sign": {"agree": 14, "disagree": 0, "too_close_to_tell": 3}, "on_each_pair's_order": {"agree": 122, "disagree": 2, "too_close_to_tell": 12}}, "HSE06 against r²SCAN": {"on_each_member's_sign": {"agree": 15, "disagree": 0, "too_close_to_tell": 2}, "on_each_pair's_order": {"agree": 124, "disagree": 1, "too_close_to_tell": 11}, "mean_difference": -0.0682, "mean_absolute_difference_as_percent_of_the_mean_size": 15.4, "mean_absolute_difference_in_changes_between_members_as_percent_of_their_mean_size": 17.5}, "DD-PBE0 against r²SCAN": {"on_each_member's_sign": {"agree": 16, "disagree": 0, "too_close_to_tell": 1}, "on_each_pair's_order": {"agree": 124, "disagree": 1, "too_close_to_tell": 11}, "mean_difference": -0.0512, "mean_absolute_difference_as_percent_of_the_mean_size": 16.3, "mean_absolute_difference_in_changes_between_members_as_percent_of_their_mean_size": 19.4}, "HISS against r²SCAN": {"on_each_member's_sign": {"agree": 16, "disagree": 0, "too_close_to_tell": 1}, "on_each_pair's_order": {"agree": 123, "disagree": 1, "too_close_to_tell": 12}, "mean_difference": 0.0818, "mean_absolute_difference_as_percent_of_the_mean_size": 29.8, "mean_absolute_difference_in_changes_between_members_as_percent_of_their_mean_size": 41.6}, "HSE06, relaxed against r²SCAN": {"on_each_member's_sign": {"agree": 14, "disagree": 0, "too_close_to_tell": 2}, "on_each_pair's_order": {"agree": 108, "disagree": 2, "too_close_to_tell": 10}, "mean_difference": -0.0831, "mean_absolute_difference_as_percent_of_the_mean_size": 14.4, "mean_absolute_difference_in_changes_between_members_as_percent_of_their_mean_size": 13.6}}}, {"quantity": "the barrier of the lowest hop found at charge −1 (H moves among the metals), in eV", "methods_and_checks": ["Plane-wave PAW DFT, in periodic amorphous cells of 52 to 72 metal atoms that a learned potential quenched and r²SCAN relaxed. r²SCAN found the structures, and the hybrids are single points there. DD-PBE0 has 1/ε∞ of exact exchange, and HISS is a double range-separated hybrid. \"HSE06, relaxed\" is no single point, but has each structure converged again in HSE06. At each charge DFT relaxed starting structures about the site, and for a full shell that stayed there a learned potential proposed more. The lowest form at the site was taken, which needn't be the lowest in the cell. Where hops were searched, it then settled, step by step, into any lower minimum that it reaches with its electrons kept, either over less than 0.2 eV or, if that minimum is no hop away, by a way no higher than its lowest hop. Values are for the settled form unless they say otherwise. H was searched throughout one sphere, of radius 3.5 Å about an O, so its forms lie at different places. At +1 it's a hydroxyl. At −1 it was searched as H⁻ on metal, and separately as a hydroxyl beside two electrons that metals trap within 4.2 Å of the H, and a level takes the lower of those in each method unless it says otherwise. That second search mostly began by drawing two metals together as the O between them made way, or by making room for a lone pair on any Sn, Sb or Ge. It had no learned potential, hops or settling, so how fast its form arises is unknown, and charge 0 wasn't started from it. A hop moves an O or H by over 1.5 Å to another site, or changes what an H is bonded to. It keeps any trapped electrons at every minimum and saddle on its way, and in r²SCAN has a barrier back of at least 0.15 eV. Its barrier is r²SCAN's highest saddle over the start, with no zero-point energy or correction for images. Where it has several, those within 0.1 eV of that one were tested too, and some lower ones, as where its prefactor is large. Its rate adds the waiting time over any of them that lengthens the wait by a quarter or more in some method. An untested one may still be the slowest. A rate is along that one way, and counts no time in any minimum but the start. A hop's end may fall further. A single hop may be undone, so these aren't the activation energies of diffusion. A hop is a site's lowest of its sort in r²SCAN, even where the defect would sooner ionise. A site has no value where none of that sort was converged, and may have none where its search suggests a lower one, so those that have one needn't be typical. Nor has it one in a method in which the hop is shallow, with a filled level at its start or a counted saddle over the conduction edge or within 0.3 eV of it. A random sample of defects was repeated, across some tens of amorphous oxides of In or Sn with various other cations. Against the RPA at the same structures, 227 barriers differed by 14% of their mean in r²SCAN, 8% in HSE06, 7% in DD-PBE0 and 18% in HISS (root mean squares). On average r²SCAN's were 7% lower, and HISS's 7% higher. The following tests are of the same methods in amorphous In–Ga–Zn oxides, and not in this film. Converged again in cells eight times as large, in r²SCAN at the lower cutoff, 61 barriers moved by 0.10 eV (root mean square; 12% of their mean), and most where the defect rearranges the film widely. Nine more had saddles whose filled level lay over r²SCAN's conduction edge or within 0.3 eV of it, and at least four of those ionised. Even with their electrons kept at the defect, the nine fell by 25% on average (17% in HSE06 at those structures), and two by over 75%. Nothing that this method gives for defects in this film has been checked against measurements. Against six measured amorphous oxides with Sn or Mg, HSE06's gaps were on average 31% too narrow, and HISS's and DD-PBE0's 12 and 15% off (root mean squares). What follows is of the same method in oxides of In, Ga and Zn alone. We found no measurement of single hops in a film, or of H⁻'s, so only H⁺'s long-range diffusion was tested. For H⁺ in crystalline In₂O₃, HSE06's diffusivity at 450 °C was 6 times the measured one, within our bar of 30 times, but its activation energy was 44% (0.21 eV) too high, which misses our bar of 25%. In amorphous InGaZnO₄, HSE06's diffusivity (a geometric mean of eight cells) was off from four measured ones by a factor of 12 (from the logarithms' root mean square), within the bar of 30, being about 12 times too low at 100 °C and 19 times too high at 400. Its activation energy was 54% (0.44 eV) over the slope through those four, which misses the bar of 25%, and the other methods' were 46 to 68% over. The search was widened after the first comparison, in which HSE06 had a factor of 14 and 61%. The four are from one study, by way of a later paper's figure, of films rich in H whose ratio we took to be 1:1:1, and don't lie on one line: deuterium's slope up to 200 °C is 0.89 eV, and H's from 300 °C is 1.29. In crystalline ZnO, where we set no bar as measured slopes disagree, HSE06's diffusivity at 300 °C was about 85 times two measured ones, which traps may lower. Models of films' anneals and transistors' drift that were built on like calculations have missed their tests against measurements."], "members": [{"member": "cell 1, site 113", "note": "Its own metals are InZn2.", "r²SCAN": 0.44, "HSE06": 0.72, "DD-PBE0": 0.74, "HISS": 1.13, "HSE06, relaxed": 0.72}, {"member": "cell 1, site 133", "note": "Its own metals are InSn. In r²SCAN it would probably ionise first.", "r²SCAN": 0.73, "HSE06": 0.84, "DD-PBE0": 0.85, "HISS": 0.99, "HSE06, relaxed": 0.86}, {"member": "cell 1, site 87", "note": "Its own metals are InSn.", "r²SCAN": 0.83, "HSE06": 0.83, "DD-PBE0": 0.84, "HISS": 0.96, "HSE06, relaxed": 0.81}, {"member": "cell 2, site 104", "note": "Its own metals are InSn.", "r²SCAN": 0.95, "HSE06": 0.92, "DD-PBE0": 0.92, "HISS": 0.98}, {"member": "cell 2, site 106", "note": "Its own metals are SnZn.", "HSE06": 0.66, "DD-PBE0": 0.66, "HISS": 0.61, "HSE06, relaxed": 0.66}, {"member": "cell 2, site 137", "note": "Its own metals are Zn2. In r²SCAN it would probably ionise first.", "r²SCAN": 1.19, "HSE06": 1.24, "DD-PBE0": 1.24, "HISS": 1.38, "HSE06, relaxed": 1.25}, {"member": "cell 3, site 120", "note": "Its own metals are InZn2.", "r²SCAN": 0.97, "HSE06": 0.97, "DD-PBE0": 0.98, "HISS": 1.01}, {"member": "cell 3, site 128", "note": "Its own metals are InZn. In r²SCAN it would probably ionise first. Its H ends on the same metals.", "r²SCAN": 1.66, "HSE06": 1.69, "DD-PBE0": 1.7, "HISS": 1.86, "HSE06, relaxed": 1.68}, {"member": "cell 3, site 132", "note": "Its own metals are In2. In r²SCAN it would probably ionise first.", "r²SCAN": 0.78, "HSE06": 0.89, "DD-PBE0": 0.91, "HISS": 1.15, "HSE06, relaxed": 0.89}, {"member": "cell 4, site 146", "note": "Its own metals are Sn.", "r²SCAN": 1.08, "HSE06": 1.15, "DD-PBE0": 1.16, "HISS": 1.3, "HSE06, relaxed": 1.15}, {"member": "cell 4, site 68", "note": "Its own metals are InZn.", "HSE06": 0.88, "DD-PBE0": 0.89, "HISS": 1.07, "HSE06, relaxed": 0.88}, {"member": "cell 5, site 131", "note": "Its own metals are InZn.", "HSE06": 2.46, "DD-PBE0": 2.48, "HISS": 2.72, "HSE06, relaxed": 2.46}, {"member": "cell 5, site 149", "note": "Its own metals are InSn.", "r²SCAN": 0.5, "HSE06": 0.56, "DD-PBE0": 0.56, "HISS": 0.67, "HSE06, relaxed": 0.57}, {"member": "cell 6, site 109", "note": "Its own metals are In2Zn.", "r²SCAN": 0.74, "HSE06": 0.88, "DD-PBE0": 0.89, "HISS": 1.1, "HSE06, relaxed": 0.88}, {"member": "cell 6, site 113", "note": "Its own metals are InSnZn. In r²SCAN it would probably ionise first.", "r²SCAN": 0.85, "HSE06": 0.88, "DD-PBE0": 0.88, "HISS": 0.95, "HSE06, relaxed": 0.88}, {"member": "cell 6, site 124", "note": "Its own metals are InSn.", "r²SCAN": 0.66, "HSE06": 0.72, "DD-PBE0": 0.72, "HISS": 0.77, "HSE06, relaxed": 0.71}], "agreement": {"margin": 0.05, "all methods": {"on_each_member's_sign": {"agree": 16, "disagree": 0}, "on_each_pair's_order": {"agree": 81, "disagree": 17, "too_close_to_tell": 22}}, "DD-PBE0 against HSE06": {"on_each_member's_sign": {"agree": 16, "disagree": 0}, "on_each_pair's_order": {"agree": 100, "disagree": 0, "too_close_to_tell": 20}, "mean_difference": 0.00813, "mean_absolute_difference_as_percent_of_the_mean_size": 0.8, "mean_absolute_difference_in_changes_between_members_as_percent_of_their_mean_size": 1.9}, "HISS against HSE06": {"on_each_member's_sign": {"agree": 16, "disagree": 0}, "on_each_pair's_order": {"agree": 84, "disagree": 10, "too_close_to_tell": 26}, "mean_difference": 0.148, "mean_absolute_difference_as_percent_of_the_mean_size": 15.1, "mean_absolute_difference_in_changes_between_members_as_percent_of_their_mean_size": 27.8}, "HSE06, relaxed against HSE06": {"on_each_member's_sign": {"agree": 14, "disagree": 0}, "on_each_pair's_order": {"agree": 75, "disagree": 0, "too_close_to_tell": 16}, "mean_difference": 0.0, "mean_absolute_difference_as_percent_of_the_mean_size": 0.6, "mean_absolute_difference_in_changes_between_members_as_percent_of_their_mean_size": 2.1}, "r²SCAN against HSE06": {"on_each_member's_sign": {"agree": 13, "disagree": 0}, "on_each_pair's_order": {"agree": 62, "disagree": 1, "too_close_to_tell": 15}, "mean_difference": -0.07, "mean_absolute_difference_as_percent_of_the_mean_size": 7.9, "mean_absolute_difference_in_changes_between_members_as_percent_of_their_mean_size": 28.5}}}, {"quantity": "the barrier of the lowest hop found at charge +1 (the proton moves to another O), in eV", "methods_and_checks": ["Plane-wave PAW DFT, in periodic amorphous cells of 52 to 72 metal atoms that a learned potential quenched and r²SCAN relaxed. r²SCAN found the structures, and the hybrids are single points there. DD-PBE0 has 1/ε∞ of exact exchange, and HISS is a double range-separated hybrid. \"HSE06, relaxed\" is no single point, but has each structure converged again in HSE06. At each charge DFT relaxed starting structures about the site, and for a full shell that stayed there a learned potential proposed more. The lowest form at the site was taken, which needn't be the lowest in the cell. Where hops were searched, it then settled, step by step, into any lower minimum that it reaches with its electrons kept, either over less than 0.2 eV or, if that minimum is no hop away, by a way no higher than its lowest hop. Values are for the settled form unless they say otherwise. H was searched throughout one sphere, of radius 3.5 Å about an O, so its forms lie at different places. At +1 it's a hydroxyl. At −1 it was searched as H⁻ on metal, and separately as a hydroxyl beside two electrons that metals trap within 4.2 Å of the H, and a level takes the lower of those in each method unless it says otherwise. That second search mostly began by drawing two metals together as the O between them made way, or by making room for a lone pair on any Sn, Sb or Ge. It had no learned potential, hops or settling, so how fast its form arises is unknown, and charge 0 wasn't started from it. A hop moves an O or H by over 1.5 Å to another site, or changes what an H is bonded to. It keeps any trapped electrons at every minimum and saddle on its way, and in r²SCAN has a barrier back of at least 0.15 eV. Its barrier is r²SCAN's highest saddle over the start, with no zero-point energy or correction for images. Where it has several, those within 0.1 eV of that one were tested too, and some lower ones, as where its prefactor is large. Its rate adds the waiting time over any of them that lengthens the wait by a quarter or more in some method. An untested one may still be the slowest. A rate is along that one way, and counts no time in any minimum but the start. A hop's end may fall further. A single hop may be undone, so these aren't the activation energies of diffusion. A hop is a site's lowest of its sort in r²SCAN, even where the defect would sooner ionise. A site has no value where none of that sort was converged, and may have none where its search suggests a lower one, so those that have one needn't be typical. Nor has it one in a method in which the hop is shallow, with a filled level at its start or a counted saddle over the conduction edge or within 0.3 eV of it. A random sample of defects was repeated, across some tens of amorphous oxides of In or Sn with various other cations. Against the RPA at the same structures, 227 barriers differed by 14% of their mean in r²SCAN, 8% in HSE06, 7% in DD-PBE0 and 18% in HISS (root mean squares). On average r²SCAN's were 7% lower, and HISS's 7% higher. The following tests are of the same methods in amorphous In–Ga–Zn oxides, and not in this film. Converged again in cells eight times as large, in r²SCAN at the lower cutoff, 61 barriers moved by 0.10 eV (root mean square; 12% of their mean), and most where the defect rearranges the film widely. Nine more had saddles whose filled level lay over r²SCAN's conduction edge or within 0.3 eV of it, and at least four of those ionised. Even with their electrons kept at the defect, the nine fell by 25% on average (17% in HSE06 at those structures), and two by over 75%. Nothing that this method gives for defects in this film has been checked against measurements. Against six measured amorphous oxides with Sn or Mg, HSE06's gaps were on average 31% too narrow, and HISS's and DD-PBE0's 12 and 15% off (root mean squares). What follows is of the same method in oxides of In, Ga and Zn alone. We found no measurement of single hops in a film, or of H⁻'s, so only H⁺'s long-range diffusion was tested. For H⁺ in crystalline In₂O₃, HSE06's diffusivity at 450 °C was 6 times the measured one, within our bar of 30 times, but its activation energy was 44% (0.21 eV) too high, which misses our bar of 25%. In amorphous InGaZnO₄, HSE06's diffusivity (a geometric mean of eight cells) was off from four measured ones by a factor of 12 (from the logarithms' root mean square), within the bar of 30, being about 12 times too low at 100 °C and 19 times too high at 400. Its activation energy was 54% (0.44 eV) over the slope through those four, which misses the bar of 25%, and the other methods' were 46 to 68% over. The search was widened after the first comparison, in which HSE06 had a factor of 14 and 61%. The four are from one study, by way of a later paper's figure, of films rich in H whose ratio we took to be 1:1:1, and don't lie on one line: deuterium's slope up to 200 °C is 0.89 eV, and H's from 300 °C is 1.29. In crystalline ZnO, where we set no bar as measured slopes disagree, HSE06's diffusivity at 300 °C was about 85 times two measured ones, which traps may lower. Models of films' anneals and transistors' drift that were built on like calculations have missed their tests against measurements."], "members": [{"member": "cell 1, site 133", "note": "Its own metals are InZn2.", "r²SCAN": 0.9, "HSE06": 0.94, "DD-PBE0": 0.94, "HISS": 0.99, "HSE06, relaxed": 0.94}, {"member": "cell 1, site 87", "note": "Its own metals are In2Sn.", "r²SCAN": 0.45, "HSE06": 0.48, "DD-PBE0": 0.49, "HISS": 0.54, "HSE06, relaxed": 0.49}, {"member": "cell 2, site 104", "note": "Its own metals are InSnZn.", "r²SCAN": 0.44, "HSE06": 0.49, "DD-PBE0": 0.5, "HISS": 0.58, "HSE06, relaxed": 0.49}, {"member": "cell 2, site 106", "note": "Its own metals are SnZn2.", "r²SCAN": 0.25, "HSE06": 0.17, "DD-PBE0": 0.17, "HISS": 0.03, "HSE06, relaxed": 0.22}, {"member": "cell 2, site 137", "note": "Its own metals are InSn.", "r²SCAN": 0.32, "HSE06": 0.41, "DD-PBE0": 0.42, "HISS": 0.59, "HSE06, relaxed": 0.41}, {"member": "cell 3, site 128", "note": "Its own metals are InSnZn.", "r²SCAN": 0.45, "HSE06": 0.46, "DD-PBE0": 0.47, "HISS": 0.5, "HSE06, relaxed": 0.47}, {"member": "cell 3, site 132", "note": "Its own metals are In2.", "r²SCAN": 0.67, "HSE06": 0.68, "DD-PBE0": 0.68, "HISS": 0.66, "HSE06, relaxed": 0.68}, {"member": "cell 4, site 146", "note": "Its own metals are SnZn2.", "r²SCAN": 0.79, "HSE06": 0.77, "DD-PBE0": 0.78, "HISS": 0.8, "HSE06, relaxed": 0.77}, {"member": "cell 4, site 62", "note": "Its own metals are In2Sn.", "r²SCAN": 0.76, "HSE06": 0.73, "DD-PBE0": 0.72, "HISS": 0.71, "HSE06, relaxed": 0.73}, {"member": "cell 5, site 117", "note": "Its own metals are In2Zn.", "r²SCAN": 1.19, "HSE06": 1.23, "DD-PBE0": 1.24, "HISS": 1.36, "HSE06, relaxed": 1.23}, {"member": "cell 5, site 131", "note": "Its own metals are InSnZn.", "r²SCAN": 0.84, "HSE06": 0.91, "DD-PBE0": 0.93, "HISS": 1.1, "HSE06, relaxed": 0.9}, {"member": "cell 6, site 109", "note": "Its own metals are Sn2Zn.", "r²SCAN": 0.66, "HSE06": 0.76, "DD-PBE0": 0.77, "HISS": 0.96, "HSE06, relaxed": 0.76}, {"member": "cell 6, site 113", "note": "Its own metals are In2Sn.", "r²SCAN": 0.8, "HSE06": 0.81, "DD-PBE0": 0.81, "HISS": 0.8, "HSE06, relaxed": 0.8}, {"member": "cell 6, site 124", "note": "Its own metals are InSnZn.", "r²SCAN": 0.74, "HSE06": 0.76, "DD-PBE0": 0.78, "HISS": 0.89, "HSE06, relaxed": 0.78}], "agreement": {"margin": 0.05, "all methods": {"on_each_member's_sign": {"agree": 13, "disagree": 0, "too_close_to_tell": 1}, "on_each_pair's_order": {"agree": 69, "disagree": 7, "too_close_to_tell": 15}}, "HSE06 against r²SCAN": {"on_each_member's_sign": {"agree": 14, "disagree": 0}, "on_each_pair's_order": {"agree": 72, "disagree": 0, "too_close_to_tell": 19}, "mean_difference": 0.0243, "mean_absolute_difference_as_percent_of_the_mean_size": 6.5, "mean_absolute_difference_in_changes_between_members_as_percent_of_their_mean_size": 18.7}, "DD-PBE0 against r²SCAN": {"on_each_member's_sign": {"agree": 14, "disagree": 0}, "on_each_pair's_order": {"agree": 72, "disagree": 0, "too_close_to_tell": 19}, "mean_difference": 0.0314, "mean_absolute_difference_as_percent_of_the_mean_size": 7.6, "mean_absolute_difference_in_changes_between_members_as_percent_of_their_mean_size": 20.7}, "HISS against r²SCAN": {"on_each_member's_sign": {"agree": 13, "disagree": 0, "too_close_to_tell": 1}, "on_each_pair's_order": {"agree": 69, "disagree": 7, "too_close_to_tell": 15}, "mean_difference": 0.0893, "mean_absolute_difference_as_percent_of_the_mean_size": 19.5, "mean_absolute_difference_in_changes_between_members_as_percent_of_their_mean_size": 55.7}, "HSE06, relaxed against r²SCAN": {"on_each_member's_sign": {"agree": 14, "disagree": 0}, "on_each_pair's_order": {"agree": 73, "disagree": 0, "too_close_to_tell": 18}, "mean_difference": 0.0293, "mean_absolute_difference_as_percent_of_the_mean_size": 6.2, "mean_absolute_difference_in_changes_between_members_as_percent_of_their_mean_size": 16.1}}}, {"quantity": "the barrier of the lowest hop found at charge −1 (from H on metal to a hydroxyl), in eV", "methods_and_checks": ["Plane-wave PAW DFT, in periodic amorphous cells of 52 to 72 metal atoms that a learned potential quenched and r²SCAN relaxed. r²SCAN found the structures, and the hybrids are single points there. DD-PBE0 has 1/ε∞ of exact exchange, and HISS is a double range-separated hybrid. \"HSE06, relaxed\" is no single point, but has each structure converged again in HSE06. At each charge DFT relaxed starting structures about the site, and for a full shell that stayed there a learned potential proposed more. The lowest form at the site was taken, which needn't be the lowest in the cell. Where hops were searched, it then settled, step by step, into any lower minimum that it reaches with its electrons kept, either over less than 0.2 eV or, if that minimum is no hop away, by a way no higher than its lowest hop. Values are for the settled form unless they say otherwise. H was searched throughout one sphere, of radius 3.5 Å about an O, so its forms lie at different places. At +1 it's a hydroxyl. At −1 it was searched as H⁻ on metal, and separately as a hydroxyl beside two electrons that metals trap within 4.2 Å of the H, and a level takes the lower of those in each method unless it says otherwise. That second search mostly began by drawing two metals together as the O between them made way, or by making room for a lone pair on any Sn, Sb or Ge. It had no learned potential, hops or settling, so how fast its form arises is unknown, and charge 0 wasn't started from it. A hop moves an O or H by over 1.5 Å to another site, or changes what an H is bonded to. It keeps any trapped electrons at every minimum and saddle on its way, and in r²SCAN has a barrier back of at least 0.15 eV. Its barrier is r²SCAN's highest saddle over the start, with no zero-point energy or correction for images. Where it has several, those within 0.1 eV of that one were tested too, and some lower ones, as where its prefactor is large. Its rate adds the waiting time over any of them that lengthens the wait by a quarter or more in some method. An untested one may still be the slowest. A rate is along that one way, and counts no time in any minimum but the start. A hop's end may fall further. A single hop may be undone, so these aren't the activation energies of diffusion. A hop is a site's lowest of its sort in r²SCAN, even where the defect would sooner ionise. A site has no value where none of that sort was converged, and may have none where its search suggests a lower one, so those that have one needn't be typical. Nor has it one in a method in which the hop is shallow, with a filled level at its start or a counted saddle over the conduction edge or within 0.3 eV of it. A random sample of defects was repeated, across some tens of amorphous oxides of In or Sn with various other cations. Against the RPA at the same structures, 227 barriers differed by 14% of their mean in r²SCAN, 8% in HSE06, 7% in DD-PBE0 and 18% in HISS (root mean squares). On average r²SCAN's were 7% lower, and HISS's 7% higher. The following tests are of the same methods in amorphous In–Ga–Zn oxides, and not in this film. Converged again in cells eight times as large, in r²SCAN at the lower cutoff, 61 barriers moved by 0.10 eV (root mean square; 12% of their mean), and most where the defect rearranges the film widely. Nine more had saddles whose filled level lay over r²SCAN's conduction edge or within 0.3 eV of it, and at least four of those ionised. Even with their electrons kept at the defect, the nine fell by 25% on average (17% in HSE06 at those structures), and two by over 75%. Nothing that this method gives for defects in this film has been checked against measurements. Against six measured amorphous oxides with Sn or Mg, HSE06's gaps were on average 31% too narrow, and HISS's and DD-PBE0's 12 and 15% off (root mean squares). What follows is of the same method in oxides of In, Ga and Zn alone. We found no measurement of single hops in a film, or of H⁻'s, so only H⁺'s long-range diffusion was tested. For H⁺ in crystalline In₂O₃, HSE06's diffusivity at 450 °C was 6 times the measured one, within our bar of 30 times, but its activation energy was 44% (0.21 eV) too high, which misses our bar of 25%. In amorphous InGaZnO₄, HSE06's diffusivity (a geometric mean of eight cells) was off from four measured ones by a factor of 12 (from the logarithms' root mean square), within the bar of 30, being about 12 times too low at 100 °C and 19 times too high at 400. Its activation energy was 54% (0.44 eV) over the slope through those four, which misses the bar of 25%, and the other methods' were 46 to 68% over. The search was widened after the first comparison, in which HSE06 had a factor of 14 and 61%. The four are from one study, by way of a later paper's figure, of films rich in H whose ratio we took to be 1:1:1, and don't lie on one line: deuterium's slope up to 200 °C is 0.89 eV, and H's from 300 °C is 1.29. In crystalline ZnO, where we set no bar as measured slopes disagree, HSE06's diffusivity at 300 °C was about 85 times two measured ones, which traps may lower. Models of films' anneals and transistors' drift that were built on like calculations have missed their tests against measurements."], "members": [{"member": "cell 1, site 87", "note": "Its own metals are InSn.", "HSE06": 0.39, "DD-PBE0": 0.4, "HISS": 0.5, "HSE06, relaxed": 0.39}, {"member": "cell 2, site 104", "note": "Its own metals are InSn.", "HSE06": 0.79, "DD-PBE0": 0.81, "HISS": 0.84, "HSE06, relaxed": 0.78}, {"member": "cell 4, site 146", "note": "Its own metals are Sn.", "r²SCAN": 0.34, "HSE06": 0.33, "DD-PBE0": 0.35, "HISS": 0.43, "HSE06, relaxed": 0.35}, {"member": "cell 5, site 131", "note": "Its own metals are InZn.", "r²SCAN": 0.96, "HSE06": 0.98, "DD-PBE0": 1.0, "HISS": 1.17, "HSE06, relaxed": 1.0}, {"member": "cell 5, site 149", "note": "Its own metals are InSn.", "r²SCAN": 0.7, "HSE06": 0.58, "DD-PBE0": 0.58, "HISS": 0.49, "HSE06, relaxed": 0.6}], "agreement": {"margin": 0.05, "all methods": {"on_each_member's_sign": {"agree": 5, "disagree": 0}, "on_each_pair's_order": {"agree": 8, "disagree": 0, "too_close_to_tell": 2}}, "DD-PBE0 against HSE06": {"on_each_member's_sign": {"agree": 5, "disagree": 0}, "on_each_pair's_order": {"agree": 9, "disagree": 0, "too_close_to_tell": 1}, "mean_difference": 0.014, "mean_absolute_difference_as_percent_of_the_mean_size": 2.3, "mean_absolute_difference_in_changes_between_members_as_percent_of_their_mean_size": 2.9}, "HISS against HSE06": {"on_each_member's_sign": {"agree": 5, "disagree": 0}, "on_each_pair's_order": {"agree": 9, "disagree": 0, "too_close_to_tell": 1}, "mean_difference": 0.072, "mean_absolute_difference_as_percent_of_the_mean_size": 17.6, "mean_absolute_difference_in_changes_between_members_as_percent_of_their_mean_size": 36.5}, "HSE06, relaxed against HSE06": {"on_each_member's_sign": {"agree": 5, "disagree": 0}, "on_each_pair's_order": {"agree": 9, "disagree": 0, "too_close_to_tell": 1}, "mean_difference": 0.01, "mean_absolute_difference_as_percent_of_the_mean_size": 2.3, "mean_absolute_difference_in_changes_between_members_as_percent_of_their_mean_size": 4.7}, "r²SCAN against HSE06": {"on_each_member's_sign": {"agree": 3, "disagree": 0}, "on_each_pair's_order": {"agree": 3, "disagree": 0}, "mean_difference": 0.0367, "mean_absolute_difference_as_percent_of_the_mean_size": 7.9, "mean_absolute_difference_in_changes_between_members_as_percent_of_their_mean_size": 21.5}}}]}